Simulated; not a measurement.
{"formula": "Fe8Pt", "space_group": "I4/mmm", "property": "relaxed structure and formation energy", "method": {"name": "r²SCAN", "program": "dft", "known_error": "On magnetic metals in our tests, it missed measured formation enthalpies by 0.08 eV per atom and volumes by 2% on average. Its competing phases and elements may have used one too. Put on one zero, their energies agreed within 0.13 meV per atom in nine of ten, but about one magnetic run in fifty ended in another state."}, "notes": ["A learned potential took the relaxation's first steps, and DFT finished it. No distortion of lower symmetry was looked for, except any that an order of spins or orbitals brings, so the crystal may be unstable against one.", "The values with spin–orbit coupling rest on a further run, with no atom moved and the spins started along c. All the others leave it out.", "The hull is built from a list of measured and predicted phases of these elements, in the same method. Most of those were relaxed by a learned potential and then loosely by DFT, which in a few left the potential's cell as it was.", "In our tests the cohesive energies of 22 transition metals missed by 0.4 eV per atom on average, and a compound carries its elements' errors in proportion.", "The states at the Fermi level are averaged over about 0.1 eV.", "A label such as Fe1 counts that element's sites, in the structure's order.", "The formation energy is relative to ferromagnetic bcc Fe and fcc Pt.", "r²SCAN puts the magnetic metals Cr, Fe and Co too low in energy beside many of their compounds, so one that has been made can seem unstable, most of all where that element is among its competing phases. In our tests, the formation energies of CoSb, Co₂P, Zr₂Co, HfCo₂, FeGe, FeSi and Cr₃Si lay about 0.1 to 0.2 eV per atom above measured ones, but those of Pt's alloys with Cr or Fe (CrPt₃, FePt, FePt₃ and Fe₃Pt) lay about as far below.", "r²SCAN can give a metal moments that are too large, or that the real one lacks, and can choose the wrong order."], "structure": {"cell": {"a": 8.713, "c": 2.902}, "sites": [["Fe", "8h", 0.3283, 0.3283, 0], ["Fe", "8i", 0.3356, 0, 0], ["Pt", "2a", 0, 0, 0]], "relaxed_in": "r²SCAN", "before_relaxation": {"source": "a calculated one from the Alexandria database", "space_group": "I4/mmm", "cell": {"a": 8.744, "c": 2.889}, "sites": [["Fe", "8h", 0.3275, 0.3275, 0], ["Fe", "8i", 0.3355, 0, 0], ["Pt", "2a", 0, 0, 0]]}}, "values": {"formation_energy_eV_per_atom": -0.107, "energy_above_hull_meV_per_atom": 11, "cohesive_energy_eV_per_atom": 4.89, "band_gap_eV": 0.0, "states_at_fermi_level_per_eV_per_atom": 0.45, "unenhanced_sommerfeld_coefficient_mJ_per_K2_per_mol_of_atoms": 1.07, "density_g_per_cm3": 9.67, "volume_Å3_per_atom": 12.24, "magnetic_order": "ferromagnetic", "kind_of_order_is_decided_in_this_method": true, "net_moment_μB_per_formula_unit": 22.43, "formation_energy_with_spin_orbit_eV_per_atom": -0.106, "band_gap_with_spin_orbit_eV": 0.0, "states_at_fermi_level_with_spin_orbit_per_eV_per_atom": 0.42, "dimensions_of_bonding": 3, "is_polar": false, "nearest_neighbours_Å": {"Fe–Fe": 2.41, "Fe–Pt": 2.57}, "neighbours": {"Fe1": "10 Fe (6 at 2.41 to 2.53 and 4 at 2.86 to 2.90 Å) and 2 Pt at 2.57 Å", "Fe2": "13 Fe (8 at 2.49 to 2.53 and 5 at 2.86 to 2.90 Å) and 1 Pt at 2.92 Å", "Pt": "12 Fe (8 at 2.57 and 4 at 2.92 Å) and 2 Pt at 2.90 Å"}, "lowest_mixture_of_other_formulas": [{"formula": "Fe7Pt", "space_group": "Cmmm", "share_of_atoms": 0.889, "formation_energy_eV_per_atom": -0.125, "structure_is_from": "our own calculations"}, {"formula": "Fe", "share_of_atoms": 0.111}], "energy_above_that_mixture_meV_per_atom": 4}, "notes_on_the_results": {"notes": ["The crystal lies 11 meV per atom above another structure of this formula, one from our own calculations in space group R-3. That structure has a formation energy of −0.118 eV per atom and 12.2 Å³ per atom, and is listed with 9 atoms in its primitive cell. On its own mesh of k-points, that structure's gap is zero in r²SCAN.", "The relaxed crystal is itself among the listed phases, one from Alexandria."]}, "run_times": {"relaxation_and_ground_state": ["The learned potential PET-OMat, first guess at the structure, which DFT may not use (9 atoms): 17 s on 4 vCPUs (Intel Xeon).", "r²SCAN single point, 13 runs: from 5 s (9 atoms, 375 k-points, light settings) to 51 s (9 atoms, 1,029 k-points, spin-polarised) on 4 vCPUs, summing to 5.6 min.", "r²SCAN single point, 2 runs (spin-polarised, light settings): 26 s (18 atoms, 160 k-points) and 36 s (36 atoms, 80 k-points) on 16 vCPUs (AMD EPYC).", "r²SCAN relaxation, 2 runs (9 atoms, 375 k-points, spin-polarised): 13 s (5 steps) and 19 s (8 steps) on 16 vCPUs (Intel Xeon).", "r²SCAN single point, 2 runs (spin-polarised, light settings): 53 s (18 atoms, 160 k-points) and 55 s (9 atoms, 375 k-points) on 4 vCPUs.", "r²SCAN single point with band energies (9 atoms, 768 k-points, bands at 234 k-points, spin-polarised): 69 s on 4 vCPUs (Intel Xeon 6975P-C).", "r²SCAN single point with density of states (9 atoms, 192 k-points, 1,536-point k-mesh for the density of states, spin-polarised): 18 s on 4 vCPUs (AMD EPYC 9R45).", "r²SCAN+SOC single point with density of states (9 atoms, 192 k-points, 1,536-point k-mesh for the density of states): 5.9 min on 4 vCPUs (Intel Xeon 6975P-C).", "Together these used 85 vCPU-minutes."]}}